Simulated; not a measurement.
{"formula": "Mn11Pd21", "space_group": "P4/mmm", "property": "magnetic ground state among collinear orders", "method": {"name": "r²SCAN", "program": "dft", "known_error": "On metals of V to Ni other than oxides and halides in our tests, it told rightly whether a magnet has a net moment or is an antiferromagnet in 82 of 96, made strong magnets' net moments 14% too large on average, and gave moments to 13 of 22 that have no magnetic order. Its competing phases and elements may have used one too. Put on one zero, their energies agreed within 0.13 meV per atom in nine of ten, but about one magnetic run in fifty ended in another state."}, "notes": ["The moments are spins alone, and a site's is that within a sphere whose radius is about 0.4 of its atom's shortest bond.", "A label such as Mn1 counts that element's sites, in the structure's order.", "Moments that are too large can reverse the polarisation's sign, as they do in iron.", "In our tests r²SCAN made most magnetic metals' net moments too large, a few by over half. A weak moment can be several times too large, and even a large one may not be real.", "r²SCAN's large moments on Mn made several metals' volumes over 5% too large in our tests."], "caution": "Some of these results are doubtful; see the notes after them.", "values": {"magnetic_order": "ferrimagnetic", "kind_of_order_is_decided_in_this_method": true, "net_moment_μB_per_formula_unit": 21.1, "magnetisation_T": 0.52, "site_moments_μB": {"Mn1": -4.26, "Mn2": -4.18, "Mn3": 4.17, "Mn4": 4.12, "Pd2": 0.16, "Pd6": 0.05}, "spin_polarisation_at_fermi_level_percent": -16, "list_of_orders": [{"order": "the ground state's order (spins opposed in all of the Mn2–Mn4 pairs at 2.86 Å, all of the Mn1–Mn3 pairs at 2.97 Å and none of the Mn3–Mn4 pairs at 3.67 Å)", "energy_meV_per_magnetic_atom": -85}, {"order": "spins opposed in all of the Mn2–Mn4 pairs at 2.86 Å, none of the Mn1–Mn3 pairs at 2.97 Å and none of the Mn3–Mn4 pairs at 3.67 Å", "energy_meV_per_magnetic_atom": -68}, {"order": "spins opposed in all of the Mn2–Mn4 pairs at 2.86 Å, all of the Mn1–Mn3 pairs at 2.97 Å and half of the Mn3–Mn4 pairs at 3.67 Å", "energy_meV_per_magnetic_atom": -67}, {"order": "parallel spins", "energy_meV_per_magnetic_atom": 0}]}, "structure": {"cell": {"a": 7.974, "c": 7.47}, "sites": [["Mn", "1a", 0, 0, 0], ["Mn", "2e", 0, 0.5, 0.5], ["Mn", "4j", 0.2572, 0.2572, 0], ["Mn", "4k", 0.2473, 0.2473, 0.5], ["Pd", "1b", 0, 0, 0.5], ["Pd", "1c", 0.5, 0.5, 0], ["Pd", "1d", 0.5, 0.5, 0.5], ["Pd", "2f", 0, 0.5, 0], ["Pd", "8s", 0.249, 0, 0.247], ["Pd", "8t", 0.2469, 0.5, 0.258]], "relaxed_in": "r²SCAN", "starting_structure": "a calculated one from the Materials Project"}, "ground_state": {"method": "r²SCAN", "program": "dft", "energy_above_hull_meV_per_atom": 22}, "notes_on_the_results": {"notes": ["By their coarse meshes of k-points, the list's energies can be several meV off.", "The polarisation is averaged over about 0.1 eV, and is negative since it favours the minority spin.", "Spins are opposed in all of the Mn2–Mn4 pairs at 2.82 Å and in all of the Mn1–Mn3 pairs at 2.90 Å.", "This is the lowest state found from 72 collinear starts. The list's distances and energies, per Mn, are from rougher runs with fewer k-points, on the structure relaxed from parallel spins. With the two compared states relaxed and with the full k-points, this state lies 91 meV per Mn below parallel spins. The list leaves out further states, from −64 up."]}}